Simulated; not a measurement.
{"formula": "SnB4O7", "space_group": "Pmn2_1", "property": "second-order optical susceptibility", "method": {"name": "r²SCAN perturbation theory to third order, for the electrons at low frequency with the ions held", "program": "The DFT code, with our own scripts for the figures over directions", "known_error": "In our tests on 17 crystals with gaps over 1.5 eV in r²SCAN, a main entry was typically 15% from the one measured with infrared light and at worst 3 times it, in NaNO₂, and small entries were far rougher."}, "notes": ["The response has local fields but no excitons, and keeps r²SCAN's own gap, which is about 4.1 eV on its k-mesh, though a mesh can miss the band edges.", "d is half of χ⁽²⁾, in Voigt's notation with x, y and z along a, b and c. Symmetry, and Kleinman's at low frequency, gives the entries that aren't listed, and all change sign in the inverted crystal.", "A powder's d is Kurtz and Perry's root mean square over orientations, which ignores phase matching. The largest d is a size, without its sign.", "Miller's ratio is the powder's d over the cube of the mean linear susceptibility.", "Where a cation has a lone pair, as Pb, Bi and Sn can, r²SCAN can greatly overstate the polar distortion, as it did in PbTiO₃ and Sn₂P₂S₆.", "The values leave out spin–orbit coupling.", "The remaining notes are on the crystal's structure and ground state.", "The measured crystal that matches it was made under high pressure, and may be only metastable at normal pressure.", "The gap in r²SCAN is typically 20 to 30% too narrow, by our tests."], "structure": {"cell": {"a": 10.872, "b": 4.451, "c": 4.237}, "sites": [["Sn", "2a", 0, 0.1705, 0], ["B", "4b", 0.1227, 0.6721, 0.445], ["B", "4b", 0.2489, 0.8238, 0.9143], ["O", "2a", 0, 0.768, 0.3361], ["O", "4b", 0.1382, 0.7273, 0.7744], ["O", "4b", 0.143, 0.3591, 0.3645], ["O", "4b", 0.2189, 0.8713, 0.2684]], "relaxed_in": "r²SCAN", "starting_structure": "a measured one from the Crystallography Open Database"}, "values": {"powder_d_pm_per_V": 1.81, "largest_d_with_pump_and_harmonic_polarised_alike_pm_per_V": 2.2, "light_polarised_for_that_d": "at θ = 57° from z and φ = 90° from x", "d_pm_per_V": {"d32": -2.0, "d31": -1.8, "d33": 0.57}, "refractive_indices_for_light_polarised": {"along a": 1.947, "along b": 1.938, "along c": 1.921}, "miller_ratio_pm_per_V": 0.087}, "ground_state": {"method": "r²SCAN", "program": "dft", "energy_above_hull_meV_per_atom": 0, "magnetic_order": "none"}, "run_times": {"this_property": ["r²SCAN DFPT Raman tensors and χ⁽²⁾ with their ground state (24 atoms, 32 k-points, 60-point k-mesh for the density and further k-points of its own for the field's response): 59 s on 16 vCPUs (AMD EPYC)."]}}